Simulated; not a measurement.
{"formula": "K2F13", "space_group": "P-1", "property": "Bader charges", "method": {"name": "r²SCAN, with Bader's analysis of the density", "program": "our DFT code", "known_error": "In our tests on over 100 crystals, our DFT code's and VASP's mean charges of an element differed by 0.01 e in the median, and by about 0.3 e at most, in perchlorates, where our DFT code's match a calculation with all the electrons."}, "notes": ["Sites are numbered by element in the order of the structure's list, and are given only where an element's atoms differ by 0.05 e or more.", "A Bader charge is not an oxidation state: in a salt it's usually smaller, and in an alloy it also counts how the atoms share the space.", "Our own script averages the atoms' charges, and gives any maximum of the density on a bond between two like atoms of a non-metal or metalloid to those atoms.", "The remaining notes are on the crystal's structure and ground state.", "DFT overbinds the F₃⁻ ion. In our test of the free ion, F⁻ and F₂ bind by 1.03 eV in CCSD(T), but by 1.76 in r²SCAN and 1.24 in HSE06. So a crystal that holds it can seem more stable than it is, by about that difference for each ion. In our tests on three salts of Br₃⁻ and I₃⁻, which are measured from the solid halogens, r²SCAN and HSE06 differed by under 0.1 eV, against 0.6 to 0.7 for those of F₃⁻.", "Where the moments lie on non-metals, the gap in r²SCAN can be far narrower than a hybrid functional's.", "r²SCAN can choose the wrong magnetic order, or give one to a crystal that really has none."], "caution": "The crystal's structure or ground state is in some doubt; see the notes after the results.", "values": {"mean_charges_e": {"K": 0.93, "F": -0.14}, "charges_of_unlike_sites_e": {"F1": -0.12, "F2": -0.39, "F3": -0.01, "F4": -0.03, "F5": -0.03, "F6": -0.39, "F7": -0.01}, "mean_basin_volumes_Å3": {"K": 20.2, "F": 14.5}}, "structure": {"cell": {"a": 4.652, "b": 6.354, "c": 8.203, "alpha": 83.25, "beta": 89.2, "gamma": 94.51}, "sites": [["K", "2i", 0.341, 0.9659, 0.2594], ["F", "1a", 0, 0, 0], ["F", "2i", 0.1544, 0.9633, 0.5753], ["F", "2i", 0.1543, 0.4482, 0.2313], ["F", "2i", 0.2284, 0.3154, 0.5904], ["F", "2i", 0.2577, 0.5414, 0.5895], ["F", "2i", 0.2626, 0.8352, 0.9633], ["F", "2i", 0.3849, 0.4063, 0.1303]], "relaxed_in": "r²SCAN", "starting_structure": "a calculated one from the Alexandria database"}, "ground_state": {"method": "r²SCAN", "program": "our DFT code", "energy_above_hull_meV_per_atom": 50, "magnetic_order": "ferromagnetic", "kind_of_order_is_decided_in_this_method": false}, "notes_on_the_results": {"notes": ["The basins leave out 4% of the cell, where the density is under 0.001 electrons per bohr³.", "The remaining notes are on the crystal's structure and ground state.", "The crystal's relaxation moved far from the starting structure.", "Another structure of this formula, one from Alexandria in space group P-1 too but with its atoms arranged differently, lies 5 meV per atom below the crystal.", "The magnetic order is undecided, since the lowest states are too close to rank with confidence."]}, "run_times": {"this_property": ["Our DFT code, r²SCAN single point with Bader charges (15 atoms, 168 k-points, spin-polarised): 31 s on 16 vCPUs (Intel Xeon)."]}}